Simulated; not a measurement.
{"title": "Diffusion of B through θ-TaN, as an interstitial", "series": ["B in conducting nitrides, between the sites", "Light impurities in θ-TaN, between the sites"], "method": "Plane-wave PAW DFT in VASP 6.6.1, in a neutral periodic cell of the ideal crystal, of fixed size, with no spin–orbit coupling. The supercells have no spin, though PBEsol tested the guest's main structures for a moment. The learned potentials PET-OMat-S 1.0 and PET-MAD-S 1.6 proposed structures and shaped the optimiser's steps, and give none of the values. r²SCAN relaxed them with quicker settings: a coarse 2×2×2 k-mesh, a smearing of 0.2 eV, a cutoff of 400 eV, and softer PAW datasets, some with fewer semicore shells. Those also gave the guest's force constants, by central differences with the host held still. Its final energies are single points at 500 eV, with the recommended or harder datasets, on a 5×5×5 mesh in the coarse mesh's density (Harris's energy), extrapolated from a smearing of 0.1 eV to none. For those each structure was given any symmetry that it had within 0.1 Å, and stretched to those datasets' lattice, which was relaxed at 800 eV. r²SCAN+rVV10, PBEsol and RPBE gave single points at those structures on the coarse mesh, stretched to each one's own lattice (for r²SCAN+rVV10 only to first order, by the pressure), and take r²SCAN's correction for the mesh and its force constants. Each relaxed its own gases and elements.", "search": "Between them the potentials found 26 forms and tried 140 paths. r²SCAN's runs on those that could matter numbered 41 for single points, 3 for relaxations and 4 for searches for saddles. Each new saddle that converged was followed down to its ends. Twenty random cases were searched again, harder and from another seed but with the same potentials. They gave no path that was over 0.02 eV (1%) lower. The guest may push out a host atom that stays near, but the crystal has no other defect. In a real film, grain boundaries are often much faster than the lattice.", "definitions": "A migration barrier is the highest saddle of the lowest path found on which the guest can travel without end in those directions, over its lowest form. Directions are on the conventional cell's three axes. The diffusivity is a lone interstitial's, from harmonic transition-state theory for each hop found, summed over the crystal's network of them. It counts only the guest's own vibrations, and leaves out the host's, tunnelling, recrossing, expansion, melting and changes of phase. The theory fails where a barrier is under a few kT, and an error of 0.1 eV is 0.75 decades at 400 °C. The activation energy and D₀ are those of the tangent to ln D against 1/kT. The permeability is the interstitials' steady flux times a film's thickness, with 1 bar of each named gas on one side and no guest on the other. It assumes a dilute solution, surfaces in equilibrium with the gases, and that no compound of the guest forms, so under a reactive gas it's only a coefficient, to be scaled down to the guest's real activity. A relaxation volume is the defect's swelling of the crystal at a fixed shape: the rise in the cell's pressure times its volume, over the bulk modulus for an even scaling of the perfect crystal. A free crystal's can differ much where the crystal is anisotropic or its atoms shift under pressure, and a small one even in sign. The strain energy is roughly what the even swelling would release, and hasn't been taken off.", "known_errors": "The main method was set against measurements of B, C, N or O in compounds: 1 of its activation energies was off by 8% (0.17 eV too high). That had too few cases for a verdict. Any other quantity here is unchecked. In tests, a still finer mesh moved barriers by up to 0.04 eV (3%) in eight cases, harder datasets at 600 eV by up to 0.01 eV (1%) in six, and a self-consistent density by as much in five. The fine mesh's own correction can be 0.2 eV (about 10%), so the path that the coarse one chose may not be quite the lowest. The cell's size wasn't tested. Relaxation volumes come from the coarse mesh, and were up to 12% off for five interstitials, and probably about 20% for copper's vacancy, though one doubtful test gave 50%. A hop that seemed to lie well under the highest had only one single point, which can miss its top.", "host": {"name": "θ-TaN", "structure": "WC type", "space_group": "P-6m2 (187)", "r²SCAN lattice constants, Å": [2.94, 2.94, 2.888], "r²SCAN bulk modulus, under a uniform stretch with no relaxation, GPa": 361, "supercell": "128 sites, about 12 Å or more from their images", "formation energy, eV per atom": {"r²SCAN": -1.31, "r²SCAN+rVV10": -1.39, "PBEsol": -1.33, "RPBE": -0.95}, "r²SCAN mean Bader charges, e": {"Ta": 1.62, "N": -1.62}}, "traps": "In r²SCAN, the N vacancy binds this guest by 7.68 eV. In r²SCAN, the Ta vacancy binds this guest by 4.09 eV. With vacancies in equilibrium, r²SCAN has at most about 10^-18 of the guests as interstitials at 400 °C. So a measured diffusivity would be that much lower, unless the guest moves faster with vacancies, which wasn't calculated. Such traps lower the effective diffusivity, but not the steady permeation by interstitials.", "values": {"migration barrier within the (0 0 1) plane, eV": {"static": {"r²SCAN": 0.61, "r²SCAN+rVV10": 0.6, "PBEsol": 0.65, "RPBE": 0.63}, "with zero-point energies": {"r²SCAN": 0.58, "r²SCAN+rVV10": 0.57, "PBEsol": 0.61, "RPBE": 0.59}}, "migration barrier in all three dimensions, eV": {"static": {"r²SCAN": 2.76, "r²SCAN+rVV10": 2.8, "PBEsol": 3.15, "RPBE": 2.86}, "with zero-point energies": {"r²SCAN": 2.75, "r²SCAN+rVV10": 2.79, "PBEsol": 3.14, "RPBE": 2.85}}, "agreement": "r²SCAN, r²SCAN+rVV10, PBEsol and RPBE put the lowest static barrier from 0.60 to 0.65 eV, a spread of 8% of r²SCAN's value.", "diffusivity in the fastest direction": {"direction, in r²SCAN at 400 °C": "within the (0 0 1) plane", "log₁₀ D, with D in m²/s": {"100 °C": {"r²SCAN": -15.0, "r²SCAN+rVV10": -14.4, "PBEsol": -14.7, "RPBE": -15.1}, "400 °C": {"r²SCAN": -11.3, "r²SCAN+rVV10": -11.0, "PBEsol": -10.8, "RPBE": -11.4}, "800 °C": {"r²SCAN": -9.7, "r²SCAN+rVV10": -9.5, "PBEsol": -9.0, "RPBE": -9.7}}, "activation energy at 400 °C, eV": {"r²SCAN": 0.6, "r²SCAN+rVV10": 0.56, "PBEsol": 0.64, "RPBE": 0.62}, "log₁₀ D₀ at 400 °C, with D₀ in m²/s": {"r²SCAN": -6.8, "r²SCAN+rVV10": -6.8, "PBEsol": -6.0, "RPBE": -6.8}}, "diffusivity in the slowest direction": {"direction, in r²SCAN at 400 °C": "along [0 0 1]", "log₁₀ D, with D in m²/s": {"100 °C": {"r²SCAN": -44.0, "r²SCAN+rVV10": -44.2, "PBEsol": -48.5, "RPBE": -45.3}, "400 °C": {"r²SCAN": -27.4, "r²SCAN+rVV10": -27.4, "PBEsol": -29.5, "RPBE": -28.1}, "800 °C": {"r²SCAN": -19.6, "r²SCAN+rVV10": -19.7, "PBEsol": -20.7, "RPBE": -20.1}}, "activation energy at 400 °C, eV": {"r²SCAN": 2.77, "r²SCAN+rVV10": 2.78, "PBEsol": 3.15, "RPBE": 2.87}, "log₁₀ D₀ at 400 °C, with D₀ in m²/s": {"r²SCAN": -6.7, "r²SCAN+rVV10": -6.6, "PBEsol": -5.9, "RPBE": -6.6}}, "log₁₀ of the permeability in the fastest direction, in atoms m⁻¹ s⁻¹": {"under B₂H₆ and H₂": {"100 °C": {"r²SCAN": -54.6, "r²SCAN+rVV10": -53.8, "PBEsol": -47.7, "RPBE": -48.1}, "400 °C": {"r²SCAN": -18.0, "r²SCAN+rVV10": -17.5, "PBEsol": -14.1, "RPBE": -14.3}, "800 °C": {"r²SCAN": -0.9, "r²SCAN+rVV10": -0.5, "PBEsol": 1.5, "RPBE": 1.4}}}}, "the lowest form, in r²SCAN": {"form": "The guest is on a site of N, 0.19 Å from its centre. An atom of N (1.5 Å from the guest) lies off the sites, or shares one.", "guest's nearest atoms' distances, Å": {"N": [1.53]}, "guest's Bader charge, e": -0.49, "guest's Bader volume, Å³": 8.4, "quanta of the guest's vibrations, meV": [78, 79, 104], "relaxation volume, Å³": 12.5, "strain energy of the fixed cell, eV": 0.13, "atoms around the guest (x y z from it, Å)": "N 1.08 -0.63 -0.89; Ta -0.32 -1.77 -1.41; Ta 1.38 1.16 -1.41; Ta -0.14 -1.68 1.55; Ta 1.38 0.96 1.55; Ta -1.61 0.93 -1.40; Ta -1.56 0.90 1.50; N -0.22 0.12 -2.91; N 2.95 0.16 0.20; N 1.33 -2.64 0.20; N -0.12 0.07 2.99; N -1.65 -2.52 0.09; N 1.36 2.69 0.09; N -3.07 0.08 0.06; N -1.61 2.62 0.06; Ta 2.79 -1.61 -1.30"}, "the highest saddle for travel within the (0 0 1) plane, in r²SCAN": {"on a hop in which": "the guest moves 1.09 Å", "form": "The guest lies 1.37 Å from the nearest site, which is one of N.", "guest's nearest atoms' distances, Å": {"N": [1.51, 1.82]}, "guest's Bader charge, e": 0.03, "guest's Bader volume, Å³": 6.2, "quanta of the guest's vibrations across the path, meV": [86, 106], "relaxation volume, Å³": 7.8, "strain energy of the fixed cell, eV": 0.05, "atoms around the guest (x y z from it, Å)": "N -1.43 0.48 0.00; N 0.22 -1.80 0.00; N 2.03 0.78 0.00; Ta 0.39 1.59 -1.44; Ta 0.39 1.59 1.44; Ta -1.30 -1.06 -1.50; Ta -1.30 -1.06 1.50; Ta 1.79 -0.97 -1.44; Ta 1.79 -0.97 1.44; N -1.18 0.70 -2.89; N -1.18 0.70 2.89; N 0.33 3.23 0.00; N -2.70 -1.89 0.00; Ta -2.66 1.54 -1.46; Ta -2.66 1.54 1.46; N 0.28 -1.83 -2.89; N 0.28 -1.83 2.89; N 1.78 0.72 -2.88; N 1.78 0.72 2.88"}, "the highest saddle for travel in all three dimensions, in r²SCAN": {"on a hop in which": "the guest moves 1.65 Å", "form": "The guest lies 1.51 Å from the nearest site, which is one of Ta.", "guest's nearest atoms' distances, Å": {"N": [1.5], "Ta": [1.92, 1.92]}, "guest's Bader charge, e": 0.4, "guest's Bader volume, Å³": 5.3, "quanta of the guest's vibrations across the path, meV": [89, 150], "relaxation volume, Å³": 11.2, "strain energy of the fixed cell, eV": 0.1, "atoms around the guest (x y z from it, Å)": "N -0.85 0.49 1.13; Ta -1.09 -1.54 -0.35; Ta 0.79 1.72 -0.35; N -0.85 0.49 -1.69; Ta 2.00 -1.16 -0.31; N 2.11 0.56 1.17; N 0.57 -2.10 1.17; Ta -2.35 1.36 -0.33; N 2.09 0.55 -1.79; N 0.57 -2.08 -1.79; Ta -0.90 -1.22 2.58; Ta 0.61 1.38 2.58; N -2.41 -2.10 1.18; N 0.61 3.13 1.18; Ta 2.05 -1.18 2.57"}, "path": {"about": "These hops can be repeated without end, with any steps between forms that differ by under 0.35 Å, which are taken to have no barrier and aren't listed. Energies here are r²SCAN's with the quicker settings, which can be 0.1 eV or more off, over form A, which is the lowest. A form with no energy wasn't fully relaxed in DFT, and its shape may be a learned potential's. A is in none of these hops, so the barrier includes their forms' height over it, and reaching them from A may cost more.", "forms": {"A": {"energy, eV": 0.0, "form": "The guest is on a site of N, 0.19 Å from its centre. An atom of N (1.5 Å from the guest) lies off the sites, or shares one.", "guest's nearest atoms' distances, Å": {"N": [1.53]}}, "B": {"energy, eV": -0.14, "form": "The guest lies 1.7 Å from the nearest site, which is one of N.", "guest's nearest atoms' distances, Å": {"N": [1.63, 1.63, 1.63]}}, "C": {"energy, eV": 0.05, "form": "The guest is on a site of N, 0.67 Å from its centre. Site with no atom of its own within 0.7 Å: N (0.7 Å from the guest). An atom of N (1.3 Å from the guest) lies off the sites, or shares one.", "guest's nearest atoms' distances, Å": {"N": [1.33]}}, "D": {"energy, eV": null, "form": "The guest is on a site of N, 0.39 Å from its centre. An atom of N (1.4 Å from the guest) lies off the sites, or shares one.", "guest's nearest atoms' distances, Å": {"N": [1.35]}}}, "hops": [{"from": "B", "to": "C", "in which": "the guest moves 1.09 Å", "top, eV": 0.51}, {"from": "C", "to": "D", "top, eV": null, "note": "No saddle was shown to join these forms. The path is a learned potential's or a straight one, which DFT checked only by single points."}, {"from": "D", "to": "C", "top, eV": null, "note": "No saddle was shown to join these forms. The path is a learned potential's or a straight one, which DFT checked only by single points."}, {"from": "C", "to": "B", "in which": "the guest moves 1.09 Å", "top, eV": 0.51}]}, "run_times": ["a perfect crystal, relaxed in r²SCAN in VASP, 4 runs (1 to 12 atoms): 60 to 417 s each on 32 vCPUs (AMD EPYC, Intel Xeon).", "a perfect crystal, relaxed in PBEsol in VASP, 3 runs (1 to 12 atoms): 65 to 209 s each on 32 vCPUs (AMD EPYC, Intel Xeon).", "a perfect crystal, relaxed in RPBE in VASP, 3 runs (1 to 12 atoms): 53 to 324 s each on 32 vCPUs (AMD EPYC).", "a perfect crystal, relaxed in r²SCAN+rVV10 in VASP, 3 runs (1 to 12 atoms): 73 to 400 s each on 32 vCPUs (AMD EPYC, Intel Xeon).", "a reference gas, relaxed in r²SCAN in VASP, with its vibrations, 3 runs (2 to 8 atoms): 197 to 926 s each on 16 vCPUs (AMD EPYC).", "a reference gas, relaxed in PBEsol in VASP, with its vibrations, 3 runs (2 to 8 atoms): 131 to 347 s each on 16 vCPUs (AMD EPYC).", "a reference gas, relaxed in RPBE in VASP, with its vibrations, 3 runs (2 to 8 atoms): 90 to 338 s each on 16 vCPUs (AMD EPYC).", "a reference gas, relaxed in r²SCAN+rVV10 in VASP, with its vibrations, 3 runs (2 to 8 atoms): 550 to 2,376 s each on 16 vCPUs (AMD EPYC).", "single points in r²SCAN and r²SCAN+rVV10 in VASP, with Bader charges by critic2, and r²SCAN's levels on the fine mesh, 5 runs (128 to 129 atoms): 2,569 to 9,022 s each on 32 vCPUs (AMD EPYC, Intel Xeon).", "a PBEsol single point in VASP, on the coarse mesh, 5 runs (128 to 129 atoms): 635 to 881 s each on 16 vCPUs (AMD EPYC, Intel Xeon).", "a RPBE single point in VASP, on the coarse mesh, 5 runs (128 to 129 atoms): 836 to 1,251 s each on 16 vCPUs (AMD EPYC, Intel Xeon).", "a search for forms and paths with the learned potential PET-OMat-S 1.0, which only proposes structures (129 atoms): 3,941 s on 8 vCPUs (AMD EPYC).", "a search for forms and paths with the learned potential PET-MAD-S 1.6, which only proposes structures (129 atoms): 6,773 s on 8 vCPUs (AMD EPYC).", "the choice of the next runs, with any further paths from the learned potential PET-OMat-S 1.0, 7 runs: 2 to 670 s each on 4 vCPUs (AMD EPYC, Intel Xeon).", "a r²SCAN single point in VASP, to screen a proposed structure, 41 runs (129 atoms): 464 to 1,157 s each on 16 vCPUs (AMD EPYC, Intel Xeon).", "a r²SCAN relaxation in VASP, with the guest's force constants, 3 runs (129 atoms): 1,310 to 5,004 s each on 32 vCPUs (AMD EPYC, Intel Xeon).", "a r²SCAN search for a saddle in VASP, with the guest's force constants and a descent to its ends, 3 runs (129 atoms): 1,683 to 7,459 s each on 32 vCPUs (AMD EPYC, Intel Xeon).", "a r²SCAN search for a saddle in VASP, from an elastic band, with the guest's force constants and a descent to its ends (129 atoms): 19,062 s on 32 vCPUs (AMD EPYC).", "PBEsol single points in VASP, with and without spin, 2 runs (129 atoms): 1,805 to 2,178 s each on 16 vCPUs (AMD EPYC, Intel Xeon)."]}